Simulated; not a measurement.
{"film": "amorphous In–Ga–Zn oxide (In:Ga:Zn = 1:4:1)", "defect": "one added H", "series": "Added H atoms in amorphous In–Ga–Zn oxide (In:Ga:Zn = 1:4:1), from site to site", "method": "Plane-wave PAW DFT in our DFT code, at the one k-point (¼, ¼, ¼) and at the film's own fixed lattice. r²SCAN found the structures, with the middle of a smooth cutoff at 330 eV in the searches and then at 540 eV. HSE06, DD-PBE0 and HISS are single points at those structures, at 510 eV. DD-PBE0 has 1/ε∞ = 0.294 of exact exchange, by the film's calculated ε∞, and HISS is a double range-separated hybrid. An even number of electrons was relaxed without spin, and then tested for a lower magnetic state in r²SCAN, but in the hybrids only at saddles with a narrow gap. \"HSE06, relaxed\" is no single point, but has each structure converged again in HSE06. At each charge DFT relaxed starting structures about the site, and for a full shell that stayed there a learned potential proposed more. The lowest form at the site was taken, which needn't be the lowest in the cell. Where hops were searched, it then settled, step by step, into any lower minimum that it reaches with its electrons kept, either over less than 0.2 eV or, if that minimum is no hop away, by a way no higher than its lowest hop. Values are for the settled form unless they say otherwise. H was searched throughout one sphere, of radius 3.5 Å about an O, so its forms lie at different places. At +1 it's a hydroxyl. At −1 it was searched as H⁻ on metal, and separately as a hydroxyl beside two electrons that metals trap within 4.2 Å of the H, and a level takes the lower of those in each method unless it says otherwise. That second search mostly began by drawing two metals together as the O between them made way. It had no learned potential, hops or settling, so how fast its form arises is unknown, and charge 0 wasn't started from it. A formation energy has the Fermi level at the conduction edge, counts O from ½O₂ and H from ½H₂ at rest, and has Kumagai and Oba's correction for a charge's images. A level (q/q′) is the Fermi level at which those charges tie. Levels are counted from the same method's conduction edge in the perfect cell, with its atoms at rest, so a negative one is in the gap and a positive one in the band. That edge is at Γ, from a 2×2×2 mesh. Electrons that spread over more than a quarter of the atoms are the band's, and give no value. Atoms' shares and charges, lengths and harmonic wavenumbers are r²SCAN's. A free energy adds the ideal gas and three modes for each atom that comes or goes, and no other change in the film's vibrations or edges. To see whether the glass itself had relaxed, each full shell's form was undone, with any missing O put back in the best of up to 25 holes. A form one hop away wasn't, and may include such a gain. It's the end of one of the lowest few hops, and others may end lower. In, Ga and Zn count as bonded to O within 2.65, 2.35 and 2.5 Å, and to H within 2.45, 2.2 and 2.25. A bond to O is broken or made if it passes that by 0.15 Å on both sides. Coordinates are in Å from the O, the vacant site, the H or the middle of two H.", "film's_making": "The film is modelled by 8 cubic, periodic and stoichiometric cells of 174 atoms, with no surface and no hydrogen of their own. A learned potential cooled each from a melt, at 10 K/ps from 1,900 to 700 K, at no pressure. r²SCAN relaxed the cells to zero pressure, though a cube keeps a shear stress of about 1 GPa, and aged them: it put a vacancy (neutral, and +2) or a proton at each O, or a hydride beside each metal atom, relaxed, undid that and relaxed again, and kept any form that was over 0.04 eV lower with no O–O or metal–metal bond. A wider search can still find lower ones. A sputtered or ALD film isn't made so, and its structure may differ.", "known_errors": "At 34 sites r²SCAN's search was repeated with twice the effort and another seed. Of their 60 forms, 49 kept their energy within 0.05 eV. Seven came out lower, by up to 0.4 eV (about 30% of r²SCAN's gap), and four higher, by up to 0.75. Forms in five compositions were relaxed again in cells eight times as large, in r²SCAN at the lower cutoff and with no new search. Some bare vacancies then gave their electrons to the band, and fell by 0.4 to 1.5 eV (30% of r²SCAN's gap or more), so the small cell can hold forms that a film wouldn't. They were all three neutral ones whose filled level lay within 0.3 eV of the conduction edge, three of 13 from there to 0.7, and seven of nine at +1 within 0.6, but none of 13 deeper forms. With electrons kept at the defect, 39 levels moved by 0.05 eV (root mean square; 4% of that gap), and 81 formation energies by 0.06, but 20 others, in which more than five atoms move over 0.5 Å, by 0.18 (15%). At the same structures, 16 r²SCAN levels differed in VASP by 0.04 eV, and 40 formation energies by 0.07 (root mean squares; 3 and 5% of the gap). From each method's conduction edge, 29 levels lay on average 0.57 eV higher in r²SCAN than in the RPA with G₀W₀'s edge, and 0.40 higher in HSE06 (19 and 14% of G₀W₀'s gap). DD-PBE0's and HISS's differed from the RPA's by 2 and 5% of it (root mean squares), though their gaps are 17% wider. Those tests were made before the hydroxyl was searched at −1. With about twice the starts its energy stayed within 0.05 eV at 17 of 24 sites, fell at six, by up to 0.3 eV (about 25% of r²SCAN's gap), and rose at one, by 0.4. A site then also starts from the whole cell's other minima, which lowered about one in eight, by a median of 0.3 eV and up to 1.2. Others may be missed by as much. In cells eight times as large, 20 forms with two electrons trapped beside one H were relaxed again too. Five of the nine whose filled level lay over r²SCAN's conduction edge or within 0.3 eV of it gave them to the band, but none of 11 deeper ones. With their electrons kept, their levels moved by 0.05 eV (root mean square; 3% of r²SCAN's gap). With the hydroxyl, 13 r²SCAN levels differed in VASP by 0.02 eV (2% of the gap), and 11 lay on average 0.57 eV over the RPA's, HSE06's 0.36 over, DD-PBE0's 0.04 under and HISS's 0.06 over (19, 12, 1 and 2% of G₀W₀'s gap). The correction for images puts its whole charge at the H, which by a model of two point charges lowers its level by about 0.02 eV.", "lab_check": "We found no measured thermodynamic level or formation energy of this defect in an amorphous film, so those and their trends with composition are unchecked. r²SCAN and HSE06 make H a shallow donor in crystalline ZnO, In₂O₃ and β-Ga₂O₃, as H or muonium is observed to be, while DD-PBE0 and HISS put its (+1/−1) level 0.3 eV under β-Ga₂O₃'s conduction edge. In dense amorphous InGaZnO₄ each method makes the lowest H⁺ stabler than the lowest H⁻ up to the conduction edge, in all eight cells, and in HSE06 no neutral atom was stable at any of 58 sites, as measured carriers and muons imply. A hydroxyl beside two trapped electrons, which was searched after that check, is stabler than the cell's lowest H⁺ at the edge in one of them in DD-PBE0 and HISS, and in none in r²SCAN or HSE06. With no bar set, H⁻'s filled level there (at the 50 or so sites where it stood out from the valence band) was on average 27% shallower in HSE06 than a measured state that grows with H but may be OH's, and 3 to 6% deeper in HISS and DD-PBE0. Five of hydrogen's harmonic wavenumbers in crystalline ZnO and In₂O₃ were 5.3% from measured ones in r²SCAN (root mean square, with the stretches' anharmonicity taken out), which just misses our bar of 5%. HSE06's gap of amorphous InGaZnO₄ is 21% under measured ones, and DD-PBE0's and HISS's are 8 to 9% over.", "cell": {"atoms": "In12 Ga48 Zn12 O102", "side_Å": 12.89, "film's_density_g/cm³": 5.53}, "site": "cell 7, site 128, an O that was chosen at random, apart from its cell's others", "cell's_gap_eV": {"r²SCAN": 1.79, "HSE06": 2.99, "DD-PBE0": 4.14, "HISS": 3.94, "HSE06, relaxed": 3.04}, "calculated_static_permittivity_in_the_correction": 11.9, "charges": [{"charge": "+1", "starting_structures": "60, of which 15 went to another place or bonding", "hydrogen_is": "a hydroxyl", "hydrogen": [{"nearest_O_Å": 0.964, "next_O_Å": 2.33, "between_those_O_Å": 2.98, "nearest_O's_metals": "Ga at 1.87 Å (5 O), Ga at 1.98 Å (5 O)", "Bader_charge_e": 0.59}], "from_the_chosen_site_Å": 3.26, "film's_change": {"furthest_move": "In by 1.12 Å", "move_over_0.5_Å": "1 In and 1 O", "bonds_broken": "2 In–O", "bonds_made": "1 In–O"}, "atoms_within_3.5_Å_xyz": "H 0.00 0.00 0.00; O 0.95 0.06 0.15; O -1.09 0.87 -1.86; Ga 1.73 1.66 0.73; Ga 1.59 -1.06 1.65; O -2.28 -0.99 0.47; O 0.38 -2.37 1.05; Ga -2.40 -0.47 -1.35; Ga -1.55 2.30 -0.55; O 0.30 2.84 -0.10; O -1.13 -1.75 -2.07; O -1.67 1.36 2.09; In 0.18 -0.37 -3.00; Ga -1.45 -2.54 1.08; O 0.57 -0.49 3.20; O 2.89 0.31 1.75; O 1.05 2.18 2.46; Ga -0.27 1.16 3.25; O -3.20 1.26 -0.55", "H's_wavenumbers_cm⁻¹": [3770, 841, 621], "formation_energy_eV": {"r²SCAN": -0.38, "HSE06": -0.19, "DD-PBE0": 0.24, "HISS": 0.1, "HSE06, relaxed": -0.17}, "of_which_the_images'_correction_in_r²SCAN_eV": 0.11, "to_add_for_a_free_energy_eV": {"for its H, against 0.05 bar of H₂": {"100 °C": 0.44}}}, {"charge": "0", "searched_without": "any start from the hydroxyl beside trapped electrons, which with one electron may be a form too, and the lowest", "starting_structures": "2, of which 1 trapped their charge elsewhere in the film and 1 gave electrons to the conduction band", "no_form": "r²SCAN found none here, and the hybrids weren't tried."}, {"charge": "−1", "searched_as": "H⁻ on metal", "starting_structures": "45, of which 6 went to another place or bonding and 8 gave electrons to the conduction band", "hydrogen_is": "H on metal", "hydrogen": [{"nearest_O_Å": 2.483, "its_metals": "Zn at 1.64 Å (3 O), Ga at 1.83 Å (5 O)", "Bader_charge_e": -0.48}], "from_the_chosen_site_Å": 2.44, "film's_change": {"furthest_move": "Ga by 1.01 Å", "move_over_0.5_Å": "2 Ga, 1 Zn and 1 O", "bonds_broken": "1 In–O, 3 Ga–O and 1 Zn–O", "bonds_made": "2 Ga–O"}, "atoms_within_3.5_Å_xyz": "H 0.00 0.00 0.00; Zn 1.22 0.37 -1.02; Ga 0.67 -0.78 1.52; Ga -1.21 1.64 1.26; O 2.40 -0.05 0.62; O -1.06 -1.70 1.49; O -0.04 0.77 2.41; O -1.50 -1.04 -1.79; O -2.51 0.73 0.27; O 1.22 -2.41 0.32; Ga -1.82 -2.05 -0.26; O -0.23 2.74 0.20; Ga -2.33 0.61 -1.63; O -0.99 1.62 -2.42; O 1.11 -0.13 -2.95; O 1.75 2.17 -1.75; Ga 0.06 3.01 -1.61; Ga 2.91 -1.81 0.07", "H's_wavenumbers_cm⁻¹": [1567, 1126, 775], "highest_filled_Kohn–Sham_level_with_over_8%_on_H,_where_near_or_over_the_valence_edge_eV": {"r²SCAN": -1.88, "HSE06": -2.89, "DD-PBE0": -3.99, "HISS": -3.74, "HSE06, relaxed": -2.93}, "formation_energy_eV": {"r²SCAN": 0.35, "HSE06": 0.09, "DD-PBE0": -0.45, "HISS": -0.48, "HSE06, relaxed": 0.05}, "of_which_the_images'_correction_in_r²SCAN_eV": 0.11, "to_add_for_a_free_energy_eV": {"for its H, against 0.05 bar of H₂": {"100 °C": 0.33}}}, {"charge": "−1", "searched_as": "a hydroxyl beside two trapped electrons", "starting_structures": "95, of which 23 gave electrons to the conduction band, 13 went to another place or bonding and 3 trapped their charge elsewhere in the film", "hydrogen_is": "a hydroxyl", "hydrogen": [{"nearest_O_Å": 0.983, "next_O_Å": 1.62, "between_those_O_Å": 2.59, "nearest_O's_metals": "Ga at 1.96 Å (6 O), Zn at 2.01 Å (4 O), Ga at 2.13 Å (5 O)", "Bader_charge_e": 0.61}], "trapped_electrons": {"of_the_highest_filled_level": "Ga with 3 O has 19% (and gains 0.62 e), In with 4 O has 14% (and gains 0.53 e)", "closest_of_those_metals": "Ga–In at 2.62 Å, against 3.10 in the perfect film"}, "from_the_chosen_site_Å": 1.55, "film's_change": {"furthest_move": "O by 2.76 Å", "move_over_0.5_Å": "3 O", "bonds_broken": "2 In–O and 3 Ga–O", "bonds_made": "1 In–O and 3 Ga–O"}, "atoms_within_3.5_Å_xyz": "H 0.00 0.00 0.00; O 0.51 0.55 0.63; O -1.06 -0.72 -0.99; Zn 2.19 0.73 -0.46; Ga -1.92 0.96 -0.97; Ga -1.52 -1.79 0.49; Ga 1.17 -0.47 2.17; O -2.14 1.10 0.94; O -0.48 1.88 -1.75; O -0.60 -1.44 2.16; O 1.83 -0.48 -1.92; Ga -0.64 1.90 1.82; Ga 0.09 -1.29 -2.51; O 1.79 -2.04 1.00; O 2.97 0.28 1.34; O 0.38 1.06 3.13; O 0.19 3.22 0.85; O -0.68 -3.35 0.00; Ga 0.54 3.31 -0.95", "H's_wavenumbers_cm⁻¹": [3273, 1076, 1072], "trapped_electrons'_Kohn–Sham_level_eV": {"r²SCAN": -0.98, "HSE06": -1.7, "DD-PBE0": -2.71, "HISS": -2.31, "HSE06, relaxed": -1.71}, "formation_energy_eV": {"r²SCAN": 0.69, "HSE06": 0.41, "DD-PBE0": -0.07, "HISS": 0.06, "HSE06, relaxed": 0.37}, "of_which_the_images'_correction_in_r²SCAN_eV": 0.12, "to_add_for_a_free_energy_eV": {"for its H, against 0.05 bar of H₂": {"100 °C": 0.45}}, "relaxed_at_+1,_in_r²SCAN_at_the_lower_cutoff": {"over_the_form_given_at_+1_eV": 1.74, "film's_furthest_atom_from_its_first_place_Å": 2.02}}], "level_(+1/−1)_from_the_conduction_edge_eV": {"r²SCAN": 0.37, "HSE06": 0.14, "DD-PBE0": -0.35, "HISS": -0.29, "HSE06, relaxed": 0.11}, "that_level_with_each_form_at_−1_eV": {"searched as H⁻ on metal": {"r²SCAN": 0.37, "HSE06": 0.14, "DD-PBE0": -0.35, "HISS": -0.29, "HSE06, relaxed": 0.11}, "searched as a hydroxyl beside two trapped electrons": {"r²SCAN": 0.54, "HSE06": 0.3, "DD-PBE0": -0.15, "HISS": -0.02, "HSE06, relaxed": 0.27}}, "stable_charge_at_the_conduction_edge,_before_any_hop": {"r²SCAN": "+1", "HSE06": "+1", "DD-PBE0": "−1", "HISS": "−1", "HSE06, relaxed": "+1"}, "those_methods_agree_on_it": false, "notes": ["In the first form at −1, the film doesn't go back once the defect is undone, but in r²SCAN stays 0.13 eV over where it began.", "In the second form at −1, a start whose charge was trapped further off, and so doesn't count as this defect's, lay 0.3 eV lower in the search.", "In the second form at −1, the film doesn't go back once the defect is undone, but in r²SCAN stays 2.05 eV over where it began."], "note_on_the_runs": "A run of rough relaxations has up to four, with the time of all and the steps of the longest.", "run_times": ["rough r²SCAN relaxations of a search, in our DFT code, 30 runs (174 to 175 atoms): 46 to 528 s each on 8 vCPUs (AMD EPYC, Intel Xeon).", "relaxations with a learned potential, and not DFT, 2 runs (175 atoms): 4 to 5 s each on one shared H100.", "r²SCAN relaxation and single point, in our DFT code, 6 runs (174 to 175 atoms): 177 to 703 s each on 8 vCPUs (AMD EPYC, Intel Xeon).", "single points in HSE06, DD-PBE0, HISS, with the search for lower states, in our DFT code, 2 runs (175 atoms): 851 to 1,473 s each on 16 vCPUs (AMD EPYC, Intel Xeon).", "HSE06 relaxation and single point, in our DFT code, 2 runs (175 atoms): 24 to 26 s each on one H100.", "r²SCAN force constants by finite differences, in our DFT code, 3 runs (175 atoms): 181 to 820 s each on 8 vCPUs (AMD EPYC, Intel Xeon).", "rough r²SCAN relaxations of a search, in our DFT code, 28 runs (174 to 175 atoms): 197 to 1,832 s each on 4 vCPUs (AMD EPYC, Intel Xeon).", "HSE06 relaxation and single point, in our DFT code (175 atoms): 993 s on 16 vCPUs (Intel Xeon).", "the molecule H₂ in each method, in our DFT code (2 atoms): 68 s on one H200.", "single points in HSE06, DD-PBE0, HISS, with the search for lower states, in our DFT code (175 atoms): 43 s on one H100.", "rough r²SCAN relaxations of a search, in our DFT code (174 atoms): 8 s on one H200.", "r²SCAN relaxation and single point, in our DFT code (174 atoms): 13 s on one H200.", "single points in HSE06, DD-PBE0, HISS, with the search for lower states, in our DFT code (174 atoms): 37 s on one H200.", "HSE06 relaxation and single point, in our DFT code (174 atoms): 23 s on one H200.", "single points in r²SCAN, HSE06, DD-PBE0, HISS, with the search for lower states, in our DFT code (174 atoms): 114 s on one H200.", "single points in HSE06, with the search for lower states, in our DFT code (174 atoms): 35 s on one H200."]}